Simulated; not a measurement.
{"formula": "Y6Ge2AsSe3", "space_group": "C2/m", "property": "orbital make-up of the electronic states", "method": {"name": "r²SCAN+rVV10, with Löwdin's projections of the states", "program": "our DFT code", "known_error": "In our tests on 61 crystals, our DFT code and VASP agreed within 0.05 eV on a centre and 1 point on a share nine times in ten, but another choice of orbitals often changes a share by 10 to 60% of itself, and typically moves a centre by 0.1 eV, or by 0.3 for an early metal's d and 0.7 for a metal's p."}, "notes": ["Our DFT code projects the states on free atoms' orbitals, made orthogonal by Löwdin's method, and our own script averages over energy, so counts and shares are approximate.", "A shell's centre is the mean energy of the middle 80% of its filled states, over all its element's atoms, and its marks are the means around their 10% and 90% points. Its count includes its share of the bonds, so a formally empty shell has one too.", "Energies are from the Fermi level, and states are counted down to −17 eV. A shell may have gaps between its marks, so its centre is a mean and needn't be a level. Weight in a distant band can pull a mark far out, and the centre too.", "Densities of states are of both spins, and are converged to about 5%, except beside narrow peaks and in dips. Those at the Fermi level are averaged over about 0.1 eV, so beside a steep edge they take in its tail.", "The rest of the states lies in shells that aren't named, such as most elements' outer s, or in no orbital, as between the atoms. Most metals' empty p shells aren't projected on, so their neighbours' counts and shares take in part of that weight.", "The d shell of Y is wide enough to take in part of the neighbours' states, so its weight in the filled states and at the Fermi level can be too high.", "These states are calculated without spin–orbit coupling, which would split Se 4p."], "structure": {"cell": {"a": 17.941, "b": 4.106, "c": 8.229, "beta": 103.36}, "sites": [["Y", "4i", 0.1648, 0, 0.0928], ["Y", "4i", 0.1698, 0, 0.5757], ["Y", "4i", 0.4954, 0, 0.7549], ["Ge", "4i", 0.3337, 0, 0.6678], ["As", "2a", 0, 0, 0], ["Se", "2c", 0, 0, 0.5], ["Se", "4i", 0.3348, 0, 0.1661]], "relaxed_in": "r²SCAN+rVV10", "starting_structure": "a calculated one from the Alexandria database"}, "values": {"filled_shells": {"Y 4d": {"electrons_per_atom": 2.0, "centre_eV": null, "lower_mark_eV": null, "upper_mark_eV": -0.9}, "Ge 4s": {"electrons_per_atom": 1.3, "centre_eV": -8.26, "lower_mark_eV": -8.7, "upper_mark_eV": -7.2}, "Ge 4p": {"electrons_per_atom": 3.3, "centre_eV": -1.77, "lower_mark_eV": -3.3, "upper_mark_eV": -1.0}, "As 4s": {"electrons_per_atom": 1.5, "centre_eV": -11.21, "lower_mark_eV": -11.3, "upper_mark_eV": -10.7}, "As 4p": {"electrons_per_atom": 4.0, "centre_eV": -3.06, "lower_mark_eV": -4.3, "upper_mark_eV": -2.1}, "Se 4p": {"electrons_per_atom": 4.7, "centre_eV": -4.54, "lower_mark_eV": -5.4, "upper_mark_eV": -3.3}}, "states_at_the_fermi_level_per_eV_per_atom": 0.17, "mean_states_per_eV_per_atom_in_ranges_from_the_fermi_level": {"−1.5 to 0 eV": 0.31, "−0.3 to 0 eV": 0.16, "0 to 0.3 eV": 0.23, "0 to 1.5 eV": 0.37}, "shares_at_the_fermi_level_percent": {"Y 4d": 79, "Ge 4p": 9, "Se 4p": 6, "As 4p": 2, "the rest": 4}, "states_at_the_fermi_level_per_eV_per_atom_of_its_element": {"Y 4d": 0.27, "Ge 4s": 0.001, "Ge 4p": 0.089, "As 4s": 0.001, "As 4p": 0.048, "Se 4p": 0.04}}, "ground_state": {"method": "r²SCAN+rVV10", "program": "our DFT code", "energy_above_hull_meV_per_atom": 0, "magnetic_order": "none"}, "notes_on_the_results": {"notes": ["Part of Y 4d lies far down, among the s bands, which pull its lower mark down to −9.0 eV, and can pull its centre too, which comes out at −3.20 eV, so neither is given as a value.", "Within 1.5 eV of the Fermi level the density of states, per eV and atom and averaged over about 0.1 eV, is highest (0.77) at the lower end of that range. Within 1.5 eV of the Fermi level it is lowest (0.092) at −0.55 eV."]}, "run_times": {"this_property": ["Our DFT code, r²SCAN+rVV10 single point with density of states (12 atoms, 405 k-points, 2,312-point k-mesh for the density of states): 1.7 min on 16 vCPUs (AMD EPYC)."]}}